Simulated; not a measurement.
{"formula": "Y2PdS", "space_group": "Cmcm", "property": "orbital make-up of the electronic states", "method": {"name": "r²SCAN, with Löwdin's projections of the states", "program": "our DFT code", "known_error": "In our tests on 61 crystals, our DFT code and VASP agreed within 0.05 eV on a centre and 1 point on a share nine times in ten, but another choice of orbitals often changes a share by 10 to 60% of itself, and typically moves a centre by 0.1 eV, or by 0.3 for an early metal's d and 0.7 for a metal's p."}, "notes": ["Our DFT code projects the states on free atoms' orbitals, made orthogonal by Löwdin's method, and our own script averages over energy, so counts and shares are approximate.", "A shell's centre is the mean energy of the middle 80% of its filled states, over all its element's atoms, and its marks are the means around their 10% and 90% points. Its count includes its share of the bonds, so a formally empty shell has one too.", "Energies are from the Fermi level, and states are counted down to −12 eV, or −17 for Y 4d and S 3p. A shell may have gaps between its marks, so its centre is a mean and needn't be a level. Weight in a distant band can pull a mark far out, and the centre too.", "Densities of states are of both spins, and are converged to about 5%, except beside narrow peaks and in dips. Those at the Fermi level are averaged over about 0.1 eV, so beside a steep edge they take in its tail.", "The rest of the states lies in shells that aren't named, such as most elements' outer s, or in no orbital, as between the atoms. Most metals' empty p shells aren't projected on, so their neighbours' counts and shares take in part of that weight.", "The d shell of Y is wide enough to take in part of the neighbours' states, so its weight in the filled states and at the Fermi level can be too high."], "structure": {"cell": {"a": 3.82, "b": 22.737, "c": 4.053}, "sites": [["Y", "4c", 0, 0.0692, 0.25], ["Y", "4c", 0, 0.3133, 0.25], ["Pd", "4c", 0, 0.4542, 0.25], ["S", "4c", 0, 0.1925, 0.25]], "relaxed_in": "r²SCAN", "starting_structure": "a calculated one from the Alexandria database"}, "values": {"filled_shells": {"Y 4d": {"electrons_per_atom": 2.0, "centre_eV": -2.83, "lower_mark_eV": null, "upper_mark_eV": -0.2}, "Pd 4d": {"electrons_per_atom": 9.3, "centre_eV": -3.36, "lower_mark_eV": -4.1, "upper_mark_eV": -2.4}, "S 3p": {"electrons_per_atom": 4.7, "centre_eV": -5.23, "lower_mark_eV": -6.2, "upper_mark_eV": -4.2}}, "states_at_the_fermi_level_per_eV_per_atom": 0.48, "mean_states_per_eV_per_atom_in_ranges_from_the_fermi_level": {"−1.5 to 0 eV": 0.38, "−0.3 to 0 eV": 0.62, "0 to 0.3 eV": 0.43, "0 to 1.5 eV": 0.58}, "shares_at_the_fermi_level_percent": {"Y 4d": 69, "Pd 4d": 7, "S 3p": 3, "the rest": 21}, "states_at_the_fermi_level_per_eV_per_atom_of_its_element": {"Y 4d": 0.67, "Pd 4d": 0.13, "S 3p": 0.059}}, "ground_state": {"method": "r²SCAN", "program": "our DFT code", "energy_above_hull_meV_per_atom": 0, "magnetic_order": "none"}, "notes_on_the_results": {"notes": ["Part of Y 4d lies far down, among the s bands, which pull its lower mark down to −7.8 eV, so that isn't given as a value.", "Within 1.5 eV of the Fermi level the density of states, per eV and atom and averaged over about 0.1 eV, is highest (0.91) at +1.40 eV. Within 1.5 eV of the Fermi level it is lowest (0.054) at −1.15 eV."]}, "run_times": {"this_property": ["Our DFT code, r²SCAN single point with density of states (8 atoms, 900 k-points, 4,624-point k-mesh for the density of states): 42 s on 16 vCPUs (AMD EPYC)."]}}